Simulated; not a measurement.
{"formula": "ScPd5Cu2", "space_group": "Pbam", "property": "Bader charges", "method": {"name": "r²SCAN, with Bader's analysis of the density", "program": "our DFT code", "known_error": "In our tests on over 100 crystals, our DFT code's and VASP's mean charges of an element differed by 0.01 e in the median, and by about 0.3 e at most, in perchlorates, where our DFT code's match a calculation with all the electrons."}, "notes": ["Sites are numbered by element in the order of the structure's list, and are given only where an element's atoms differ by 0.05 e or more.", "A Bader charge is not an oxidation state: in a salt it's usually smaller, and in an alloy it also counts how the atoms share the space.", "Our own script averages the atoms' charges, and gives any maximum of the density on a bond between two like atoms of a non-metal or metalloid to those atoms.", "Electrons between the atoms, as in an electride, count as an atom's unless the density has a maximum there."], "values": {"mean_charges_e": {"Sc": 1.63, "Pd": -0.38, "Cu": 0.13}, "charges_of_unlike_sites_e": {"Pd1": -0.4, "Pd2": -0.31, "Pd3": -0.44}, "mean_basin_volumes_Å3": {"Sc": 9.5, "Pd": 16.6, "Cu": 12.1}}, "structure": {"cell": {"a": 5.418, "b": 10.791, "c": 3.989}, "sites": [["Sc", "2a", 0, 0, 0], ["Pd", "2c", 0, 0.5, 0], ["Pd", "4g", 0.0387, 0.2446, 0], ["Pd", "4h", 0.2251, 0.881, 0.5], ["Cu", "4h", 0.2154, 0.6322, 0.5]], "relaxed_in": "r²SCAN", "starting_structure": "a calculated one from the Alexandria database"}, "ground_state": {"method": "r²SCAN", "program": "our DFT code", "energy_above_hull_meV_per_atom": 60, "magnetic_order": "none"}, "run_times": {"this_property": ["Our DFT code, r²SCAN single point with Bader charges (16 atoms, 378 k-points): 28 s on 16 vCPUs (Intel Xeon)."]}}